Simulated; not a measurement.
{"formula": "VSnSb", "space_group": "Fmmm", "property": "Mössbauer parameters", "of": {"nucleus": "119Sn"}, "method": {"name": "r²SCAN", "program": "dft", "known_error": "In our tests its isomer shifts missed 27 measured ones by 0.12 mm/s on average, and its splittings were typically a quarter off, and too large for tin(II)."}, "notes": ["The parameters are for atoms at rest. Velocities are for the γ ray of 23.87 keV. The splitting has the sign of eQVzz, for the excited level's tabulated quadrupole moment Q of −132 mb (Stone, IAEA, INDC(NDS)-0833, 2021).", "The hyperfine field rests on the calculated magnetic order, leaves out its orbital and dipolar parts, and isn't given as a value. At Sb in Pd₂MnSb it was 15% too large (Phys. Rev. C 13, OSTI 7362589).", "The isomer shift is against CaSnO₃ or SnO₂, from the density at the nucleus by a straight line that is fitted to the measured shifts of 27 sites. How well it ranks similar crystals hasn't been tested.", "Spin–orbit coupling is left out, which can move the gradients at and beside Sn and Sb. In our tests it moved some heavy elements' by next to nothing, and Bi's in Bi₂Se₃ by over half.", "The gradients are those of the magnetic state, whose order, uneven filling of the orbitals or slight distortion can give a site a gradient or an asymmetry that the structure's symmetry forbids.", "The remaining notes are on the crystal's structure and ground state.", "r²SCAN puts grey tin, the reference for Sn, about 0.1 eV per atom too far below white tin, the metal (against the real difference in Mehl et al., arXiv:2010.07168). So a metal's formation energy can be about 0.1 eV too high for each Sn atom, as our fit to measured intermetallics also finds, with a wide scatter. That changes its energy above the hull only where elemental Sn is a competing phase.", "r²SCAN can give a metal moments that are too large, or that the real one lacks, and can choose the wrong order.", "r²SCAN's large moments on V made several metals' volumes over 5% too large in our tests."], "values": {"sites": {"Sn": {"isomer_shift_mm_per_s": 2.2, "quadrupole_splitting_mm_per_s": 1.15, "Vzz_1e21_V_per_m2": -13.0, "asymmetry": 0.65, "Vzz_axis": "along c", "contact_hyperfine_field_T": null}}}, "structure": {"cell": {"a": 5.588, "b": 9.225, "c": 9.669}, "sites": [["V", "8f", 0.25, 0.25, 0.25], ["Sn", "8h", 0, 0.1574, 0], ["Sb", "8i", 0, 0, 0.3466]], "relaxed_in": "r²SCAN", "starting_structure": "a calculated one, made by putting other elements into a structure from the Materials Project or the Crystallography Open Database and relaxing it with the learned potential PET-OMat"}, "ground_state": {"method": "r²SCAN", "program": "dft", "energy_above_hull_meV_per_atom": 68, "magnetic_order": "antiferromagnetic"}, "notes_on_the_results": {"notes": ["At Sn the calculation gives a contact hyperfine field of zero.", "By Löwdin's projections, Sn's valence shell holds 1.54 s and 2.71 p electrons, of which the p orbital along the axis of Vzz holds 1.04 electrons, and the two across it 0.84 each on average. These counts move charge from anions to cations, so they compare only between sites with like neighbours, and to about 0.03 electron. In our tests an imbalance of under 0.2 electron followed the gradient poorly. In a few test crystals an s electron was worth about +3.6 mm/s of shift, and a p electron −0.4."]}, "run_times": {"this_property": ["r²SCAN single point with electric field gradients, 2 runs (12 atoms, spin-polarised): 34 s (360 k-points) and 74 s (800 k-points) on 16 vCPUs (AMD EPYC).", "r²SCAN single point (12 atoms, 360 k-points, spin-polarised): 57 s on 16 vCPUs (Intel Xeon).", "Together these used 44 vCPU-minutes."]}}